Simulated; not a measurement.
{"formula": "Mn3Sc3Se8", "space_group": "R-3m", "property": "magnetocrystalline anisotropy and orbital moments", "method": {"name": "r²SCAN with spin–orbit coupling, in the projected form, by second variation, without the spins' canting", "program": "dft", "known_error": "Our tests hardly cover such a crystal, and so don't give its error. r²SCAN has no unique form for spins that can tilt. On 60 random magnets with small cells, in the DFT code but with older PAW data and coarser k-meshes, the spin–orbit part in its multicollinear form, which we trust less, differed from the projected form's by a median of 21%, and had the other sign for 6."}, "notes": ["These values belong to the calculated collinear order, which may well not be the real one, and another order would have others.", "The anisotropy is for 0 K, and includes the dipolar energy. We haven't tested the orbital moments against measurements.", "The remaining notes are on the crystal's structure and ground state.", "r²SCAN can choose the wrong magnetic order, or give one to a crystal that really has none."], "caution": "Some of these results are doubtful; see the notes after them.", "structure": {"cell": {"a": 7.813, "c": 19.075}, "sites": [["Mn", "3a", 0, 0, 0], ["Mn", "6c", 0, 0, 0.3751], ["Sc", "9d", 0.5, 0, 0.5], ["Se", "6c", 0, 0, 0.2438], ["Se", "18h", 0.1563, 0.8437, 0.0834]], "relaxed_in": "r²SCAN", "starting_structure": "a calculated one from the Alexandria database"}, "values": {"anisotropy_constant_MJ_per_m3": 0.082, "anisotropy_energy_meV_per_magnetic_atom": 0.057, "easy_axis": "[0.50 1 0.49]", "hard_axis": "[0.50 1 −0.26]", "direction_is_clear_of_the_known_error": null, "orbital_moments_μB": {"spins along [0.50 1 0.49]": {"Mn1": 0.019, "Mn2": 0.013, "Se2": 0.006}, "spins along a": {"Mn1": 0.018, "Mn2": 0.014, "Se2": 0.005}}}, "ground_state": {"method": "r²SCAN", "program": "dft", "energy_above_hull_meV_per_atom": 24, "magnetic_order": "antiferromagnetic"}, "notes_on_the_results": {"notes": ["In the calculated order, spins are opposed in 1/3 of the Mn1–Mn2 pairs at 4.58 Å and in all of the Mn2–Mn2 pairs at 4.77 Å. An element's sites are numbered as they come in the structure. The real crystal's pattern can be another.", "These values may be far off, even in sign, since it is an insulator whose Mn has 4 of one spin's d orbitals, and none of the other's, over 80% full.", "Spin–orbit coupling is added to the collinear state by second variation. In r²SCAN the spin moments within atomic spheres are Mn1 ±4.00; Mn2 ±4.24; Se2 ±0.04 and 0.00 μB. Without spin–orbit coupling, and on a rough k-mesh, the gap is about 0.3 eV.", "The easiest direction comes out as [0.50 1 0.49]. Spins along a cost 0.057 meV per magnetic atom more, and along [0.50 1 −0.26], the hardest, 0.102. The barrier between the first two is K = 0.082 MJ/m³, to within about 0.001 from the k-points and their smearing. In our tests on insulators semilocal functionals have missed by as much as this K, so which direction is easiest is in some doubt. The order has less symmetry than the crystal, and this is for the domain whose spins are reversed by the shortest step along [1 2 −1] and kept by that along [211].", "In meV per magnetic atom, the energy along a less that along [0.50 1 0.49] is made of +0.088 from spin–orbit coupling in second variation and −0.031 from the dipolar fields between the atoms (without a sample's shape). Half the change in each element's spin–orbit energy is Mn −0.002, Sc +0.000, Se +0.087. That splits what two elements cause together equally between them, and would add up to the first part if second order were exact.", "Orbital moments are means over a site's atoms, projected on orthogonalised (Löwdin) atomic orbitals, in second variation, and positive where parallel to the atom's spin.", "The dipolar part is summed over the spin density of the run without spin–orbit coupling. It leaves out each atom's field on itself, taking an atom to be all the points that lie nearest to it.", "In its projected form, r²SCAN sees the spin density only along the direction that is being tested, so a tilt of the spins away from that direction has no exchange field. Symmetry lets the spins cant when they lie along some of these directions. The projected form leaves out the energy of that canting, which can exceed the whole anisotropy, and reverse its sign. Second variation in the multicollinear form, which includes canting but can also give an ion a false anisotropy, above all one of spin ½, would make the whole energy along a less that along [0.50 1 0.49] +0.077 meV per magnetic atom, in place of +0.057.", "The finest k-mesh has 192 points, with a smearing of 0.05 eV. The directions are compared by their free energies at that smearing. The PAW data and the cutoff, of 528 eV, are the defaults of the DFT code.", "The remaining notes are on the crystal's structure and ground state.", "In its magnetic order, a distortion strains the crystal by up to 2.1% and shifts atoms by up to 0.09 Å, which is averaged out in the structure that is given.", "Calculated moments can open a gap as narrow as this crystal's in one that is really a metal, as r²SCAN's do in TaSe₂, though a real gap may also be wider."]}, "run_times": {"this_property": ["r²SCAN single point (28 atoms, 24 k-points, spin-polarised): 17 s on 16 vCPUs (Intel Xeon).", "NumPy and SciPy, dipolar sum over the spin density: 16 s on 16 vCPUs (Intel Xeon).", "r²SCAN single point with force-theorem magnetic anisotropy, continued from the converged state, 3 runs (28 atoms, 24 k-points, spin-polarised): from 72 s to 4.0 min (192-point k-mesh for the non-self-consistent bands) on 16 vCPUs (Intel Xeon), summing to 8.7 min.", "Together these used 2.5 vCPU-hours."]}}